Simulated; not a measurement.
{"molecule": "Nb(NH2)5", "what": "How pentaamidoniobium ionises, takes up an electron and breaks into ions, in the gas", "formula": "H10N5Nb", "ligands": {"NH2": "amido"}, "about": "Each species is calculated as one molecule in vacuum, in its lowest form found. Molecules are chosen to fill series, and some have never been made.", "series": ["The ions of NbX5, in the gas", "The ions of Nb(NH2)ₙ, in the gas", "Ions by the loss of X from NbX5, in the gas", "Ions by the loss of NH2 from Nb(NH2)ₙ, in the gas"], "method": {"program": "PySCF 2.15.1, with density fitting. Our own code converges most of its orbitals, by direct minimisation, moves the atoms, and does some of its sums in a faster order.", "structures": "Relaxed in ωB97X-D3(BJ) and def2-TZVP (def2-SVP on C and H past 12 atoms), with core potentials beyond Kr, and with diffuse s and p functions for an anion. Differences of its forces gave the harmonic vibrations. Hirshfeld's charges and spins rest on spherical, spin-restricted Hartree–Fock atoms in their ground configurations, with fractional fillings.", "search": "A neutral's shapes, conformers and spins were searched with the learned potential OrbMol-v2, and then with DFT. Each ion was relaxed in its likely spins, first in def2-SVP, from the neutral's structure, from forms that the potential proposed and, with up to 8 atoms, from stretched and bent ones. It's the lowest form that any start reached, even if its bonds changed. Other isomers weren't searched for, and may lie lower. For Nb(NH2)5⁺, a low form with other bonds that the search had passed over was then tried in ωB97M-V. Whatever its spin, such a further form is given only if, with the shared terms, it's over 0.05 eV below the first in ωB97M-V, and below it in another functional too.", "energies": "Differences of single points on those structures, with all electrons and scalar relativity (X2C), in x2c-TZVPPall with diffuse s, p and d functions (on H, x2c-TZVPall with a diffuse s). Each electronic state is the lowest found in ωB97X-D3(BJ), and the other methods start from it. Open shells are unrestricted, and so is a singlet where that was found to lower it. The main method is ωB97M-V, whose VV10 term is added after convergence, and B2GP-PLYP is a double hybrid. Each species has the spin that is lowest in ωB97M-V, unless all three other functionals put another lower. PBE0, and r²SCAN more so, tend to spread a hole or an extra electron too widely, which makes such ions too stable. An anion counts only if it holds its electron, in ωB97M-V and at its own structure, since the energy of one that doesn't depends on the basis.", "CCSD(T)": "On BHandHLYP's determinant of the same state, in x2c-QZVPPall with diffuse s to f functions (on H, x2c-TZVPPall with diffuse s and p). The empty orbitals are cut to the natural ones with fillings over about 10⁻⁴, and MP2 adds the rest. The valence is correlated, with the outer core of groups 1 to 12 and the filled d shell of groups 13 and 14. It isn't extrapolated to a complete basis.", "shared_terms": "Every method's value includes the same spin–orbit shift, from two-component X2C with Boettger's screening, in a split-valence basis, with 30% exact and 70% non-collinear Slater exchange, whose spin part is scaled where a transition metal's spin would otherwise change. In tests that scaling itself lowered a state by up to 0.14 eV (2% of an ionisation energy), and which states had it isn't recorded. The shift can also miss much of a degenerate level's lowering, which matters most in small radicals of heavy metals. Adiabatic values and thresholds are for 0 K, with the same unscaled zero-point energies. Vertical ones have none. An affinity is positive where the anion lies below the neutral.", "neutrals_whose_search_was_refined_in_PBE0-D3(BJ)_in_dft": ["Nb(NH2)5", "Nb(NH2)4", "NH2"]}, "checks_against_measurements": ["On 24 measured vertical ionisation energies of transition metals' compounds (d⁰ and d¹⁰ halides and oxides, metallocenes and two carbonyls), ωB97M-V is off by a mean of 0.22 eV (2.3%), which passes the limit of 5% that was set beforehand, as do its trends. It had no case like this one, so this counts as unchecked.", "On 23 measured adiabatic ionisation energies of transition metals' compounds (small oxides, carbonyls, Cp compounds and three monofluorides), ωB97M-V is off by a mean of 0.22 eV (2.9%), which passes the limit of 5% that was set beforehand, as do its trends. It had no case like this one, so this counts as unchecked.", "On 36 measured adiabatic electron affinities of transition metals' compounds (mostly oxides and carbonyls, with only two halides), ωB97M-V is off by a mean of 0.20 eV (9.8%), which passes the limit of 12% that was set beforehand, as do its trends. It had no case like this one, so this counts as unchecked.", "On 14 measured vertical detachment energies (two thirds of them of metal halides' closed-shell anions), ωB97M-V is off by a mean of 0.13 eV (2.7%), but that is too few to judge. It gave no value for 1 more. Its mean signed error is -2.0%, and its largest is 0.22 eV. Its differences between related molecules are 17% off, and 5 of the 5 that are clearly not zero have the right sign. The other methods' mean errors are PBE0-D3(BJ) 11.1% on 14, r²SCAN-D4 15.0% on 14, B2GP-PLYP-D3(BJ) 5.4% on 14, CCSD(T) 1.2% on 14.", "On 16 measured thresholds of dissociative ionisation (of halomethanes, three hydrides and three carbonyls), ωB97M-V is off by a mean of 0.25 eV (2.1%), which passes the limit of 3% that was set beforehand, as do its trends. It had no case like this one, so this counts as unchecked.", "Vertical affinities and the other thresholds have no check of their own."], "check_of_the_search": "120 of these molecules, of up to 25 atoms, were drawn at random and calculated again from other starts, with twice the search. Of 63 main-group ones, 59 kept their ionisation energies and adiabatic affinity within 0.05 eV (about 0.5% of an ionisation energy), and in 1 a value changed by over 0.2 eV or only one search found the ion. Of 57 with a transition metal, 54 kept their ionisation energies and adiabatic affinity within 0.05 eV (about 0.5% of an ionisation energy), and in none a value changed by over 0.2 eV or only one search found the ion.", "check_in_a_second_code": "Psi4 1.11 repeated ωB97M-V's single points for 56 small molecules drawn at random, from its own first guess and with no search for the electronic state. Of 99 adiabatic ionisation energies and affinities, 88 agree within 0.02 eV (about 0.2% of an ionisation energy, or 1% of an affinity), and 9 differ by over 0.1 eV. In 8 of those Psi4's total energies are the higher, as they would be if it stopped in a higher state. The median difference is 0.3 meV. ", "doubts": ["Some of these results are doubtful; see the notes after them."], "ionisation": {"vertical_ionisation_energy": {"eV": {"ωB97M-V": 8.55, "PBE0-D3(BJ)": 8.13, "r²SCAN-D4": 7.87, "B2GP-PLYP-D3(BJ)": 8.56, "CCSD(T)": 8.46}, "agreement": "They agree on its sign, and span 0.69 eV (8% of ωB97M-V's).", "of_which_eV": {"spin–orbit": 0.0}}, "adiabatic_ionisation_energy": {"eV": {"ωB97M-V": 7.53, "PBE0-D3(BJ)": 7.39, "r²SCAN-D4": 7.33, "B2GP-PLYP-D3(BJ)": 7.5, "CCSD(T)": 7.58}, "agreement": "They agree on its sign, and span 0.25 eV (3% of ωB97M-V's).", "of_which_eV": {"zero-point": -0.02, "spin–orbit": 0.0}}, "the_ion's_relaxation_from_the_neutral's_structure_in_ωB97M-V_eV": -0.99, "the_orbital_that_is_emptied_in_ωB97M-V": {"percent_on": {"N 2p": 96}, "rms_radius_Å": 2.3, "without_that_electron_it_is_a": "doublet"}}, "attachment": {"adiabatic_electron_affinity": {"eV": {"ωB97M-V": 0.74, "PBE0-D3(BJ)": 0.56, "r²SCAN-D4": 0.44, "B2GP-PLYP-D3(BJ)": 0.56, "CCSD(T)": 0.67}, "agreement": "They agree on its sign, and span 0.30 eV (41% of ωB97M-V's).", "of_which_eV": {"zero-point": 0.13, "spin–orbit": 0.0}}, "anion's_vertical_detachment_energy": {"eV": {"ωB97M-V": 1.25, "PBE0-D3(BJ)": 1.13, "r²SCAN-D4": 0.95, "B2GP-PLYP-D3(BJ)": 1.07, "CCSD(T)": 1.2}, "agreement": "They agree on its sign, and span 0.30 eV (24% of ωB97M-V's).", "of_which_eV": {"spin–orbit": 0.0}}, "the_extra_electron's_orbital_in_the_relaxed_anion_in_ωB97M-V": {"percent_on": {"Nb 4d": 84, "H 1s": 12, "beyond the free atoms' filled and partly filled shells": 4}, "rms_radius_Å": 1.4, "without_that_electron_it_is_a": "singlet"}, "notes": ["At the neutral's structure, Nb(NH2)5⁻ isn't bound in these calculations, so no vertical affinity is given."]}, "breaking": {"a_threshold_is": "The least energy that an electron has to bring, for two parts at rest in their lowest forms. An ion can appear later than that, since no barrier or rate of breaking is calculated, and attachment happens only at the molecule's resonances, which aren't calculated either. A negative threshold means that the step gives out energy. To break a bond into neutrals or an ion pair, an electron usually has to excite the molecule first, which can take several eV more than the energy given. Only the breaks that are listed were calculated, and another, such as one within a ligand or the loss of H2 or HX, may need less.", "breaks": [{"parts": [{"species": "Nb(NH2)4", "name": "tetraamidoniobium", "spins": {"Nb(NH2)4": "doublet", "Nb(NH2)4⁺": "singlet", "Nb(NH2)4⁻": "triplet"}, "in_ωB97M-V_eV": {"adiabatic ionisation energy": 5.71, "adiabatic electron affinity": -0.33}}, {"species": "NH2", "name": "amino radical", "spins": {"NH2": "doublet", "NH2⁺": "triplet", "NH2⁻": "singlet"}, "in_ωB97M-V_eV": {"adiabatic ionisation energy": 11.11, "adiabatic electron affinity": 0.67}}], "thresholds": [{"bond dissociation energy at 0 K": "Nb(NH2)5 → Nb(NH2)4 + NH2", "eV": {"ωB97M-V": 2.69, "PBE0-D3(BJ)": 2.65, "r²SCAN-D4": 2.78, "B2GP-PLYP-D3(BJ)": 2.84, "CCSD(T)": 2.86}, "agreement": "They agree on its sign, and span 0.21 eV (8% of ωB97M-V's).", "of_which_eV": {"zero-point": -0.22, "spin–orbit": 0.0}}, {"dissociative ionisation": "e⁻ + Nb(NH2)5 → Nb(NH2)4⁺ + NH2 + 2 e⁻", "eV": {"ωB97M-V": 8.4, "PBE0-D3(BJ)": 8.26, "r²SCAN-D4": 8.24, "B2GP-PLYP-D3(BJ)": 8.39, "CCSD(T)": 8.5}, "agreement": "They agree on its sign, and span 0.26 eV (3% of ωB97M-V's).", "of_which_eV": {"zero-point": -0.2, "spin–orbit": 0.0}, "dissociation_energy_of_Nb(NH2)5⁺_into_these_in_ωB97M-V_eV": 0.86}, {"dissociative ionisation": "e⁻ + Nb(NH2)5 → Nb(NH2)4 + NH2⁺ + 2 e⁻", "eV": {"ωB97M-V": 13.8, "PBE0-D3(BJ)": 13.75, "r²SCAN-D4": 13.86, "B2GP-PLYP-D3(BJ)": 13.92, "CCSD(T)": 13.99}, "agreement": "They agree on its sign, and span 0.24 eV (2% of ωB97M-V's).", "of_which_eV": {"zero-point": -0.28, "spin–orbit": 0.0}, "dissociation_energy_of_Nb(NH2)5⁺_into_these_in_ωB97M-V_eV": 6.27}, {"dissociative attachment": "e⁻ + Nb(NH2)5 → Nb(NH2)4⁻ + NH2", "eV": {"ωB97M-V": 3.03, "PBE0-D3(BJ)": 3.08, "r²SCAN-D4": 3.15, "B2GP-PLYP-D3(BJ)": 3.25, "CCSD(T)": 3.14}, "agreement": "They agree on its sign, and span 0.22 eV (7% of ωB97M-V's).", "of_which_eV": {"zero-point": -0.31, "spin–orbit": 0.0}, "dissociation_energy_of_Nb(NH2)5⁻_into_these_in_ωB97M-V_eV": 3.76}, {"dissociative attachment": "e⁻ + Nb(NH2)5 → Nb(NH2)4 + NH2⁻", "eV": {"ωB97M-V": 2.02, "PBE0-D3(BJ)": 2.11, "r²SCAN-D4": 2.25, "B2GP-PLYP-D3(BJ)": 2.19, "CCSD(T)": 2.14}, "agreement": "They agree on its sign, and span 0.23 eV (11% of ωB97M-V's).", "of_which_eV": {"zero-point": -0.23, "spin–orbit": 0.0}, "dissociation_energy_of_Nb(NH2)5⁻_into_these_in_ωB97M-V_eV": 2.76}, {"ion pair": "e⁻ + Nb(NH2)5 → Nb(NH2)4⁺ + NH2⁻ + e⁻", "eV": {"ωB97M-V": 7.73, "PBE0-D3(BJ)": 7.72, "r²SCAN-D4": 7.71, "B2GP-PLYP-D3(BJ)": 7.75, "CCSD(T)": 7.78}, "agreement": "They agree on its sign, and span 0.07 eV (1% of ωB97M-V's).", "of_which_eV": {"zero-point": -0.21, "spin–orbit": 0.0}}]}], "notes": ["In ωB97M-V the lowest dissociative ionisation here is e⁻ + Nb(NH2)5 → Nb(NH2)4⁺ + NH2 + 2 e⁻, at 8.40 eV. It's the lowest in the other methods too.", "In ωB97M-V the lowest dissociative attachment here is e⁻ + Nb(NH2)5 → Nb(NH2)4 + NH2⁻, at 2.02 eV. It's the lowest in the other methods too."]}, "structures": [{"species": "Nb(NH2)5", "spin": "singlet", "in_ωB97X-D3(BJ)": {"parts": [{"part": "Nb", "count": 1, "Hirshfeld_charge_e": 0.89}, {"part": "NH2", "count": 2, "distances_Å": {"Nb–N": 2.021}, "Hirshfeld_charge_e": -0.18}, {"part": "NH2", "count": 2, "distances_Å": {"Nb–N": 2.0}, "Hirshfeld_charge_e": -0.19}, {"part": "NH2", "count": 1, "distances_Å": {"Nb–N": 1.972}, "Hirshfeld_charge_e": -0.13}], "angles_degrees": {"N–Nb–N": [83, 84, 88, 100, 116, 128, 160]}, "zero_point_energy_eV": 3.464, "atoms_Å": "Nb 0.000 0.000 0.000; N -0.582 -0.210 1.924; H -0.001 -0.281 2.749; H -1.531 0.009 2.202; N 1.284 -1.459 0.469; H 1.228 -1.988 1.327; H 2.162 -1.607 -0.006; N -1.652 -0.571 -0.915; H -2.026 -1.510 -0.893; H -2.241 0.036 -1.468; N 1.159 0.408 -1.605; H 1.995 0.975 -1.645; H 1.105 -0.166 -2.438; N 0.174 1.963 0.340; H 0.557 2.608 -0.336; H 0.094 2.381 1.254"}}, {"species": "Nb(NH2)5⁺", "spin": "doublet", "⟨S²⟩_in_ωB97M-V": 0.76, "starts_relaxed": {"by the learned potential": 38, "by DFT": 4}, "in_ωB97X-D3(BJ)": {"parts": [{"part": "Nb", "count": 1, "Hirshfeld_charge_e": 0.96, "Hirshfeld_spin": -0.02}, {"part": "NH2", "count": 1, "distances_Å": {"Nb–N": 2.352}, "Hirshfeld_charge_e": 0.24, "Hirshfeld_spin": 0.91}, {"part": "NH2", "count": 2, "distances_Å": {"Nb–N": 1.956}, "Hirshfeld_charge_e": -0.08, "Hirshfeld_spin": 0.01}, {"part": "NH2", "count": 1, "distances_Å": {"Nb–N": 1.942}, "Hirshfeld_charge_e": -0.01, "Hirshfeld_spin": 0.09}, {"part": "NH2", "count": 1, "distances_Å": {"Nb–N": 1.942}, "Hirshfeld_charge_e": -0.04, "Hirshfeld_spin": 0.0}], "angles_degrees": {"N–Nb–N": [79, 84, 99, 101, 114, 124, 176]}, "zero_point_energy_eV": 3.441, "atoms_Å": "Nb 0.000 0.000 0.000; N 1.101 1.714 1.176; H 1.337 2.633 0.794; H 1.652 1.583 2.028; N -0.877 1.584 -0.740; H -1.503 1.519 -1.535; H -0.941 2.505 -0.327; N -0.216 -0.613 1.844; H -0.583 -1.534 2.057; H -0.170 -0.059 2.689; N 1.764 -0.336 -0.740; H 2.147 0.124 -1.560; H 2.466 -0.934 -0.316; N -1.034 -1.373 -0.903; H -0.671 -2.045 -1.570; H -2.030 -1.526 -0.776"}}, {"species": "Nb(NH2)5⁻", "spin": "doublet", "⟨S²⟩_in_ωB97M-V": 0.75, "starts_relaxed": {"by the learned potential": 38, "by DFT": 2}, "in_ωB97X-D3(BJ)": {"parts": [{"part": "Nb", "count": 1, "Hirshfeld_charge_e": 0.65, "Hirshfeld_spin": 0.82}, {"part": "NH2", "count": 2, "distances_Å": {"Nb–N": 2.09}, "Hirshfeld_charge_e": -0.34, "Hirshfeld_spin": 0.04}, {"part": "NH2", "count": 2, "distances_Å": {"Nb–N": 2.056}, "Hirshfeld_charge_e": -0.33, "Hirshfeld_spin": 0.04}, {"part": "NH2", "count": 1, "distances_Å": {"Nb–N": 2.041}, "Hirshfeld_charge_e": -0.3, "Hirshfeld_spin": 0.0}], "angles_degrees": {"N–Nb–N": [88, 95, 117, 118, 125, 169]}, "zero_point_energy_eV": 3.332, "atoms_Å": "Nb 0.000 0.000 0.000; N -0.753 -0.261 1.932; H -0.621 -1.081 2.514; H -1.164 0.464 2.511; N 1.401 -1.438 0.445; H 1.512 -1.853 1.362; H 2.230 -1.611 -0.108; N -1.704 -0.605 -0.948; H -2.545 -0.892 -0.470; H -1.808 -0.645 -1.950; N 1.073 0.374 -1.755; H 1.168 1.277 -2.209; H 1.721 -0.266 -2.201; N 0.189 2.000 0.438; H 0.732 2.651 -0.114; H 0.004 2.401 1.349"}}], "notes_on_the_results": {"doubts": ["The methods disagree on the spin of Nb(NH2)4⁻: the singlet is lower in B2GP-PLYP-D3(BJ), by up to 0.03 eV. The relaxed Nb(NH2)4⁻ is taken as the triplet in every method.", "In the reference determinant of CCSD(T), Nb(NH2)5⁺ at the neutral's structure is a mixture of spins (⟨S²⟩ is 0.93, against 0.75 for a pure doublet), which makes CCSD(T) and B2GP-PLYP-D3(BJ) less sure."]}, "run_times": ["ωB97X-D3(BJ) relaxations of a neutral species, with its vibrations, and its single points in four functionals and with spin–orbit coupling, and its ions at that structure, its Hartree–Fock orbitals and its dipole in small fields, in PySCF, 2 runs (13 to 16 atoms): 666 to 868 s each on 8 vCPUs (AMD EPYC, Intel Xeon).", "CCSD(T) in a quadruple-zeta basis, in PySCF, 5 runs (16 atoms): 539 to 10,643 s each on 32 vCPUs (AMD EPYC, Intel Xeon).", "search over the ions' shapes, conformers and spins, with the learned potential OrbMol-v2, 3 runs (3 to 16 atoms): 16 to 123 s each on 4 vCPUs (AMD EPYC).", "ωB97X-D3(BJ) relaxations of a cation, with its vibrations, and its single points in four functionals and with spin–orbit coupling, in PySCF, 2 runs (13 to 16 atoms): 561 to 1,485 s each on 8 vCPUs (AMD EPYC).", "ωB97X-D3(BJ) relaxations of an anion, with its vibrations, and its single points in four functionals and with spin–orbit coupling, in PySCF, 2 runs (13 to 16 atoms): 1,072 to 1,235 s each on 8 vCPUs (AMD EPYC).", "ωB97X-D3(BJ) relaxations of a cation, with its vibrations, and its single points in four functionals and with spin–orbit coupling, in PySCF, 2 runs (3 to 16 atoms): 22 to 609 s each on 4 vCPUs (AMD EPYC).", "CCSD(T) in a quadruple-zeta basis, in PySCF, 5 runs (13 atoms): 246 to 3,553 s each on 16 vCPUs (AMD EPYC).", "ωB97X-D3(BJ) relaxations of a neutral species, with its vibrations, and its single points in four functionals and with spin–orbit coupling, and its ions at that structure, its Hartree–Fock orbitals and its dipole in small fields, in PySCF (3 atoms): 36 s on 4 vCPUs (AMD EPYC).", "CCSD(T) in a quadruple-zeta basis, in PySCF, 3 runs (3 atoms): 9 to 10 s each on 4 vCPUs (AMD EPYC).", "ωB97X-D3(BJ) relaxations of an anion, with its vibrations, and its single points in four functionals and with spin–orbit coupling, in PySCF (3 atoms): 26 s on 4 vCPUs (AMD EPYC)."]}